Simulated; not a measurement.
{"formula": "SrCa2VCl8", "space_group": "P2/m", "property": "band gap", "method": {"name": "HSE06, without phonons or spin–orbit coupling", "program": "dft", "known_error": "In our tests on 44 magnetic insulators of 3d metals, HSE06 missed the measured gap, mostly an edge of absorption, by 0.7 eV on average, and was usually too wide."}, "notes": ["Whether the gap is direct is judged in the zone of the magnetic cell, which is twice as large as the crystal's primitive cell and folds its bands.", "Excitations within a partly filled d shell can absorb light far below this gap.", "The remaining notes are on the crystal's structure and ground state.", "r²SCAN+U+rVV10 can choose the wrong magnetic order, or give one to a crystal that really has none."], "caution": "The crystal's structure or ground state is in some doubt; see the notes after the results.", "values": {"band_gap_eV": 4.34, "gap_type": "indirect", "least_direct_gap_eV": 4.38, "sizes_of_the_largest_moments_within_atomic_spheres_μB": {"V": 2.53}}, "structure": {"cell": {"a": 6.116, "b": 8.2, "c": 6.373, "beta": 90.21}, "sites": [["Sr", "1a", 0, 0, 0], ["Ca", "2l", 0.5, 0.2621, 0.5], ["V", "1b", 0, 0.5, 0], ["Cl", "2m", 0.267, 0, 0.6386], ["Cl", "2n", 0.2457, 0.5, 0.6766], ["Cl", "4o", 0.2349, 0.2793, 0.1554]], "relaxed_in": "r²SCAN+U+rVV10 (U = 1 eV on V)", "starting_structure": "a calculated one from the Alexandria database"}, "ground_state": {"method": "r²SCAN+U+rVV10", "program": "dft", "energy_above_hull_meV_per_atom": 50, "band_gap_eV": 3.24, "magnetic_order": "antiferromagnetic", "kind_of_order_is_decided_in_this_method": false}, "notes_on_the_results": {"notes": ["The remaining notes are on the crystal's structure and ground state.", "The magnetic order is undecided, since the lowest states are too close to rank with confidence.", "The gap depends on the order: in r²SCAN+U+rVV10 and on the same k-points, another state, with a net moment of 3.0 μB per formula unit, has a gap that is 0.19 eV narrower."]}, "run_times": {"this_property": ["HSE06 single point with band energies (24 atoms, 12 k-points, bands at 4 k-points, spin-polarised): 2.0 min on 16 vCPUs (Intel Xeon)."]}}